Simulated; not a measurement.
{"formula": "LiMgPdF6", "space_group": "P4_2nm", "property": "Bader charges", "method": {"name": "r²SCAN, with Bader's analysis of the density", "program": "our DFT code", "known_error": "In our tests on over 100 crystals, our DFT code's and VASP's mean charges of an element differed by 0.01 e in the median, and by about 0.3 e at most, in perchlorates, where our DFT code's match a calculation with all the electrons."}, "notes": ["Sites are numbered by element in the order of the structure's list, and are given only where an element's atoms differ by 0.05 e or more.", "A Bader charge is not an oxidation state: in a salt it's usually smaller, and in an alloy it also counts how the atoms share the space.", "Our own script averages the atoms' charges, and gives any maximum of the density on a bond between two like atoms of a non-metal or metalloid to those atoms.", "The remaining notes are on the crystal's structure and ground state.", "r²SCAN can choose the wrong magnetic order, or give one to a crystal that really has none."], "caution": "The crystal's structure or ground state is in some doubt; see the notes after the results.", "structure": {"cell": {"a": 4.595, "c": 9.502}, "sites": [["Li", "2a", 0, 0, 0], ["Mg", "2a", 0, 0, 0.3442], ["Pd", "2a", 0, 0, 0.6742], ["F", "4c", 0.1995, 0.1995, 0.5025], ["F", "4c", 0.2017, 0.2017, 0.1771], ["F", "4c", 0.2014, 0.2014, 0.8431]], "relaxed_in": "r²SCAN", "starting_structure": "a calculated one from the Alexandria database"}, "values": {"mean_charges_e": {"Li": 0.92, "Mg": 1.8, "Pd": 1.64, "F": -0.73}, "charges_of_unlike_sites_e": {"F1": -0.75, "F2": -0.68, "F3": -0.75}, "mean_basin_volumes_Å3": {"Li": 3.0, "Mg": 4.5, "Pd": 12.2, "F": 13.4}}, "ground_state": {"method": "r²SCAN", "program": "our DFT code", "energy_above_hull_meV_per_atom": 36, "magnetic_order": "ferromagnetic", "kind_of_order_is_decided_in_this_method": false}, "notes_on_the_results": {"notes": ["The remaining notes are on the crystal's structure and ground state.", "The magnetic order is undecided, since the lowest states are too close to rank with confidence.", "The gap depends on the order: in r²SCAN and on the same k-points, another state, with opposed spins and no net moment, has a gap that is 0.05 eV wider.", "Without a U, the gap in r²SCAN of a compound with moments on an open d shell can be several times too narrow."]}, "run_times": {"this_property": ["Our DFT code, r²SCAN single point with Bader charges (18 atoms, 200 k-points, spin-polarised): 97 s on 4 vCPUs (Intel Xeon)."]}}